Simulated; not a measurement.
{"formula": "SnO", "space_group": "P4/nmm", "property": "relaxed structure and formation energy", "method": {"name": "r²SCAN+rVV10", "program": "our DFT code", "known_error": "On layered crystals in our tests, it missed measured formation enthalpies by 0.08 eV per atom and volumes by 1.9% on average. Its competing phases and elements may have used one too. Put on one zero, their energies agreed within 0.13 meV per atom in nine of ten, but about one magnetic run in fifty ended in another state."}, "notes": ["A learned potential took the relaxation's first steps, and DFT finished it. No distortion of lower symmetry was looked for, except any that an order of spins or orbitals brings, so the crystal may be unstable against one.", "The values with spin–orbit coupling rest on a further run, with no atom moved. All the others leave it out. In our tests on six compounds, our DFT code and VASP differed by 0.01 eV per atom on average in the coupling's effect on the formation energy.", "The hull is built from a list of measured and predicted phases of these elements, in the same method. Most of those were relaxed by a learned potential and then loosely by DFT, which in a few left the potential's cell as it was.", "The formation energy is relative to grey Sn and O₂ molecules."], "caution": "Some of these results are doubtful; see the notes after them.", "values": {"formation_energy_eV_per_atom": -1.426, "energy_above_hull_meV_per_atom": 39, "cohesive_energy_eV_per_atom": 4.58, "band_gap_eV": 0.0, "states_at_fermi_level_per_eV_per_atom": 0.019, "unenhanced_sommerfeld_coefficient_mJ_per_K2_per_mol_of_atoms": 0.04, "density_g_per_cm3": 6.52, "volume_Å3_per_atom": 17.16, "magnetic_order": "none", "formation_energy_with_spin_orbit_eV_per_atom": -1.414, "band_gap_with_spin_orbit_eV": 0.0, "states_at_fermi_level_with_spin_orbit_per_eV_per_atom": 0.019, "dimensions_of_bonding": 2, "is_polar": false, "nearest_neighbours_Å": {"Sn–O": 2.22}, "neighbours": {"Sn": "4 O at 2.22 Å [SnO₄, all to one side, with angles of 74 and 118°]", "O": "4 Sn at 2.22 Å"}, "shortest_distances_of_other_pairs_Å": {"Sn–Sn": 3.53}, "lowest_mixture_of_other_formulas": [{"formula": "SnO2", "space_group": "P4_2/mnm", "share_of_atoms": 0.75, "formation_energy_eV_per_atom": -1.953, "structure_is_from": "the Materials Project"}, {"formula": "Sn", "share_of_atoms": 0.25}], "energy_above_that_mixture_meV_per_atom": 39}, "measured": ["Measured at an unlisted temperature: a = 3.799 Å and c = 4.841 Å (Izumi, Journal of Solid State Chemistry, 1981; COD 1100021). The relaxed volume is 1.8% smaller. In the measured cell, the relaxed fractional coordinates put every atom within 0.02 Å of its measured place.", "The measured enthalpy of formation is −1.481 eV per atom, at room temperature, taken here to be of the form with space group P4/nmm (quoted by Friedrich et al., arXiv:1811.08952, 2018).", "The measured band gap is about 0.68 eV, an indirect gap, at an unstated temperature, by diffuse reflectance, on a powder, taken here to be of the form with space group P4/nmm (Miller et al., Journal of Materials Chemistry C, 2017).", "The measured least direct gap is 2.7 eV, at an unstated temperature, by spectroscopic ellipsometry, on an epitaxial film (Mei et al., Physical Review Materials, 2019).", "The measured bulk modulus is 35 GPa, by X-ray diffraction under pressure, on a powder (Giefers et al., Physica B: Condensed Matter, 2005).", "The measured standard entropy is 28.6 J/(K·mol of atoms), at 298.15 K (quoted by the CRC Handbook of Chemistry and Physics, 2000).", "The measured span of the chemical-shift tensor of its Sn atoms is 988 ppm, by ¹¹⁹Sn NMR (quoted by Alkan et al., 2016).", "The measured isomer shift of its Sn atoms is 2.67 mm/s, against BaSnO₃, at room temperature, by Mössbauer spectroscopy, on a bulk sample (Barros et al., Nanomaterials, 2019).", "The measured quadrupole splitting of its Sn atoms is 1.34 mm/s, at room temperature, by Mössbauer spectroscopy, on a bulk sample (Barros et al., Nanomaterials, 2019).", "A measured enthalpy of formation is usually for about 298 K, and from the elements in their standard states. It includes zero-point motion and the heat that the compound and its elements take up from 0 K, which a calculated formation energy leaves out.", "A measured gap includes the effects of vibrations and of spin–orbit coupling, which usually narrow it, and an optical one is lower again by the exciton's binding. Where the gap is indirect, a value that isn't said to be direct or indirect may be the lowest direct gap.", "Measured: band gap 0.7 eV.", "Measured: band gap 0.7 eV (indirect, optical absorption).", "Measured: cohesive energy 837.1 kJ/mol (enthalpy of atomisation at 298.15 K).", "Measured: cohesive energy 833 kJ/mol (heats of formation).", "Measured: density 6.45 g/cm³ (given as specific gravity).", "Measured: density 6.446 g/cm³ (tetragonal).", "Measured: density 6.45 g/cm³ (tP4).", "Measured: formation enthalpy -285.8 kJ/mol (romarchite).", "Measured: formation enthalpy -280.7 kJ/mol (298 K).", "Measured: volume 18.13 Å³/atom (296 K, diffraction).", "Measured: volume 17.46 Å³/atom (diffraction).", "Measured: volume 17.48 Å³/atom (diffraction)."], "structure": {"origin_choice": 2, "cell": {"a": 3.794, "c": 4.767}, "sites": [["Sn", "2c", 0.25, 0.25, 0.2403], ["O", "2a", 0.75, 0.25, 0]], "relaxed_in": "r²SCAN+rVV10", "before_relaxation": {"source": "a measured one from the Crystallography Open Database", "space_group": "P4/nmm", "origin_choice": 2, "cell": {"a": 3.799, "c": 4.841}, "sites": [["Sn", "2c", 0.25, 0.25, 0.2369], ["O", "2a", 0.75, 0.25, 0]]}}, "notes_on_the_results": {"notes": ["The states at the Fermi level are averaged over about 0.1 eV. The mesh of k-points doesn't resolve so few, so they and the Sommerfeld coefficient are only rough.", "Through its 4 O, Sn shares edges with 4 Sn, and corners with 4 Sn (Sn–O–Sn 118°).", "The strongest bonds, judged by their lengths, form layers, and the shortest contact between those is Sn–Sn at 3.65 Å.", "Only estimates put some other structures of this formula higher, so one may still be lower. They rest partly on a stored DFT result in our DFT code's r²SCAN+rVV10, and partly on structures that a learned potential relaxed, and DFT didn't. The nearest are in space groups Pca2_1, Pmn2_1 and Cmc2_1, and are estimated to lie about 20, 90 and 145 meV per atom higher.", "The relaxed crystal is itself among the listed phases, one from the Materials Project, and the Materials Project or the COD lists a sample in its space group.", "No moments survive from a start with parallel spins.", "Any gap is under 0.05 eV, as the valence and conduction bands touch or nearly do. They are at most 0.02 eV apart.", "With spin–orbit coupling any gap is at most 0.02 eV.", "Its bands, in r²SCAN+rVV10, touch or overlap only slightly, and that functional can close a real gap."]}, "run_times": {"relaxation_and_ground_state": ["Our DFT code, r²SCAN+rVV10 single point, 3 runs (4 atoms): from 5 s (108 k-points, spin-polarised) to 5 s (192 k-points, light settings) on 4 vCPUs (Intel Xeon), summing to 15 s.", "Our DFT code, r²SCAN+rVV10 relaxation, 3 runs (4 atoms): from 7 s (256 k-points, 7 steps) to 10 s (588 k-points, 2 steps) on 4 vCPUs (Intel Xeon), summing to 27 s.", "Our DFT code, r²SCAN+rVV10 single point with band energies, 2 runs (4 atoms, 320 k-points): 5 s (bands at 12 k-points) and 6 s (bands at 175 k-points) on 4 vCPUs (Intel Xeon).", "Our DFT code, r²SCAN+rVV10 single point with band energies (4 atoms, 320 k-points, bands at 899 k-points): 4 s on 16 vCPUs (Intel Xeon).", "Our DFT code, r²SCAN+rVV10 single point with density of states (4 atoms, 1,944 k-points): 13 s on 4 vCPUs (Intel Xeon).", "Our DFT code, r²SCAN+rVV10+SOC single point with density of states (4 atoms, 1,944 k-points): 22 s on 16 vCPUs (Intel Xeon).", "Our DFT code, r²SCAN+rVV10+SOC single point with band energies (4 atoms, 1,944 k-points, bands at 12 k-points): 10 s on 16 vCPUs (Intel Xeon).", "Together these used 14 vCPU-minutes."]}}